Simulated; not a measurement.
{"formula": "ThSiO4", "space_group": "P2_1/c", "property": "dielectric response", "method": {"name": "r²SCAN perturbation theory, at 0 K", "program": "dft", "known_error": "In our tests against measurements, in r²SCAN, electronic permittivities of main-group and closed-shell compounds were typically 4% too high (65 crystals), and static ones under 20 were 4% off (85, mostly measured at room temperature)."}, "notes": ["The indices and the reflectance, at normal incidence, hold well below the gap and above the vibrations, and the polarisability is by Clausius and Mossotti's relation. A single permittivity is a mean over directions, and the single index and the reflectance follow from the mean electronic permittivity. The principal indices are listed lowest first, and the birefringence is their spread.", "Tensors have x along a and y in the plane of a and b, and a Born tensor is that of the atom at its site's listed position, with a row for each direction of the field. An element's sites are numbered in the structure's order.", "The listed frequencies are harmonic, at Γ and transverse, with each degenerate set given once. Stability away from Γ wasn't calculated.", "The values leave out spin–orbit coupling.", "The remaining notes are on the crystal's structure and ground state.", "A real form can lie above another if it is made at high pressure or temperature. DFT can also misrank two forms, as r²SCAN puts rutile above anatase, and hcp Co above bcc.", "The gap in r²SCAN is typically 20 to 30% too narrow, by our tests."], "structure": {"cell": {"a": 6.511, "b": 6.983, "c": 8.101, "beta": 125.88}, "sites": [["Th", "4e", 0.1853, 0.1541, 0.2834], ["Si", "4e", 0.3097, 0.6622, 0.1978], ["O", "4e", 0.1076, 0.6611, 0.6118], ["O", "4e", 0.1767, 0.002, 0.7485], ["O", "4e", 0.3455, 0.6052, 0.0212], ["O", "4e", 0.3991, 0.2138, 0.12]], "relaxed_in": "r²SCAN", "starting_structure": "a measured one from the Crystallography Open Database"}, "values": {"static_permittivity": 17.5, "electronic_permittivity": 3.79, "ionic_permittivity": 13.7, "refractive_index": 1.95, "principal_refractive_indices": [1.94, 1.942, 1.956], "birefringence": 0.017, "reflectance_below_the_gap": 0.103, "electronic_polarisability_Å3_per_formula_unit": 8.58, "static_permittivity_tensor": [[16.2, 0, -1.2], [0, 17.2, 0], [-1.2, 0, 19.1]], "electronic_permittivity_tensor": [[3.81, 0, -0.02], [0, 3.76, 0], [-0.02, 0, 3.78]], "born_charges_e": [{"site": "Th", "mean": 5.64, "tensor": [[5.28, -0.04, -0.18], [0.12, 5.82, -0.05], [-0.17, -0.13, 5.83]]}, {"site": "Si", "mean": 3.3, "tensor": [[3.79, 0.09, 0.04], [-0.01, 3.1, 0.11], [0.06, 0.07, 2.99]]}, {"site": "O1", "mean": -2.24, "tensor": [[-1.83, -0.27, -0.02], [-0.29, -2.58, 0.04], [-0.01, 0.15, -2.31]]}, {"site": "O2", "mean": -2.24, "tensor": [[-2.48, 0.13, 0.08], [0.1, -3.03, -0.24], [0.04, -0.34, -1.22]]}, {"site": "O3", "mean": -2.24, "tensor": [[-2.36, 0.1, 0.02], [0.14, -1.9, -0.71], [0.04, -0.65, -2.47]]}, {"site": "O4", "mean": -2.21, "tensor": [[-2.4, -0.08, 0.06], [-0.11, -1.43, 0.72], [0.04, 0.67, -2.81]]}], "infrared_active_frequencies_cm-1": [81, 103, 107, 154, 166, 188, 189, 221, 224, 224, 243, 262, 280, 293, 317, 359, 371, 424, 457, 476, 501, 506, 533, 554, 598, 857, 869, 875, 886, 893, 902, 965, 989], "permittivity_that_each_adds": [0.17, 1.07, 0.54, 3.18, 0.39, 1.84, 1.36, 1.96, 0.89, 0.08, 0.0, 0.33, 0.06, 0.13, 0.0, 0.01, 0.06, 0.14, 0.1, 0.09, 0.19, 0.02, 0.03, 0.28, 0.0, 0.2, 0.02, 0.1, 0.02, 0.22, 0.0, 0.2, 0.0], "other_optical_frequencies_cm-1": [79, 85, 98, 110, 125, 133, 154, 181, 191, 193, 203, 243, 246, 247, 271, 283, 313, 317, 355, 380, 425, 460, 485, 505, 515, 536, 567, 571, 874, 874, 895, 900, 912, 938, 957, 979], "highest_polar_longitudinal_frequency_cm-1": 1057}, "measured": ["Measured: refractive index 1.9 (huttonite (monazite type), single crystal, at 589 nm, mean index, natural mineral)."], "ground_state": {"method": "r²SCAN", "program": "dft", "energy_above_hull_meV_per_atom": 13, "magnetic_order": "none"}, "notes_on_the_results": {"notes": ["Of the 13.7 that the ions add to the mean permittivity, 3.18 comes from the vibration at 154 cm⁻¹ (kinetic energy 67% O, 22% Th and 11% Si), 1.96 from that at 221 cm⁻¹ (61% O, 22% Th and 16% Si) and 1.84 from that at 188 cm⁻¹ (65% O, 22% Th and 13% Si). The lowest vibration that adds 0.1 or more is at 81 cm⁻¹ (90% Th), and adds 0.17. The polar vibrations' mean frequency, weighted by what each adds and taken over inverse squares, is 168 cm⁻¹.", "The lowest optical vibration's kinetic energy is 92% Th, and the highest one's 58% O and 42% Si.", "The structure's symmetry forbids piezoelectricity.", "The remaining notes are on the crystal's structure and ground state.", "The crystal lies 13 meV per atom above another structure of this formula, a measured one (COD 9007624) in space group I4_1/amd."]}, "run_times": {"this_property": ["r²SCAN DFPT Γ-point phonons, permittivity and Born charges with their ground state (24 atoms, 36 k-points, further k-points of its own for the field's response): 2.7 min on 4 vCPUs (Intel Xeon 6975P-C)."]}}